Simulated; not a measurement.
{"formula": "Zr3Mn2Pd", "space_group": "P4/mmm", "property": "magnetic ground state among collinear orders", "method": {"name": "r²SCAN", "program": "dft", "known_error": "On metals of V to Ni other than oxides and halides in our tests, it told rightly whether a magnet has a net moment or is an antiferromagnet in 82 of 96, made strong magnets' net moments 14% too large on average, and gave moments to 13 of 22 that have no magnetic order. Its competing phases and elements may have used any of our builds. Put on one zero, their energies agreed within 0.13 meV per atom in nine of ten, but about one magnetic run in fifty ended in another state."}, "notes": ["The moments are spins alone, and a site's is that within a sphere whose radius is about 0.4 of its atom's shortest bond.", "A label such as Zr1 counts that element's sites, in the structure's order.", "Moments that are too large can reverse the polarisation's sign, as they do in iron.", "In our tests r²SCAN made most magnetic metals' net moments too large, a few by over half. A weak moment can be several times too large, and even a large one may not be real.", "r²SCAN's large moments on Mn made several metals' volumes over 5% too large in our tests."], "caution": "Some of these results are doubtful; see the notes after them.", "structure": {"cell": {"a": 3.177, "c": 11.171}, "sites": [["Zr", "1a", 0, 0, 0], ["Zr", "2g", 0, 0, 0.3357], ["Mn", "2h", 0.5, 0.5, 0.1712], ["Pd", "1d", 0.5, 0.5, 0.5]], "relaxed_in": "r²SCAN", "starting_structure": "a calculated one from the Alexandria database"}, "values": {"magnetic_order": "ferrimagnetic", "kind_of_order_is_decided_in_this_method": true, "net_moment_μB_per_formula_unit": 4.51, "magnetisation_T": 0.47, "site_moments_μB": {"Zr1": -0.67, "Zr2": -0.52, "Mn": 3.65, "Pd": -0.08}, "spin_polarisation_at_fermi_level_percent": -6, "list_of_orders": [{"order": "parallel spins on Mn with Zr1 and Zr2 opposed", "energy_meV_per_magnetic_atom": 0}, {"order": "spins opposed in none of the Mn–Mn pairs at 3.18 Å, none at 3.82 Å and all at 7.35 Å", "energy_meV_per_magnetic_atom": 5.9}, {"order": "spins opposed in none of the Mn–Mn pairs at 3.18 Å, all at 3.82 Å and none at 7.35 Å", "energy_meV_per_magnetic_atom": 32}, {"order": "spins opposed in none of the Mn–Mn pairs at 3.18 Å, all at 3.82 Å and all at 7.35 Å", "energy_meV_per_magnetic_atom": 39}, {"order": "spins opposed in all of the Mn–Mn pairs at 3.18 Å, all at 3.82 Å and all at 7.35 Å", "energy_meV_per_magnetic_atom": 363}]}, "ground_state": {"method": "r²SCAN", "program": "dft", "energy_above_hull_meV_per_atom": 94}, "notes_on_the_results": {"notes": ["By their coarse meshes of k-points, the list's energies can be several meV off.", "The polarisation is averaged over about 0.1 eV, and is negative since it favours the minority spin.", "This is the lowest state found from 19 collinear starts. The list's distances and energies, per Mn, are from rougher runs with fewer k-points, on the structure relaxed from parallel spins. With the two compared states relaxed and with the full k-points, the best other state whose large spins aren't parallel lies 7.0 meV per Mn higher. The list leaves out further states, from +175 up."]}}